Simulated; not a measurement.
{"formula": "NaVCl4", "space_group": "C2/c", "property": "orbital make-up of the electronic states", "method": {"name": "r²SCAN+U+rVV10 (U = 1 eV on V), with Löwdin's projections of the states", "program": "our DFT code", "known_error": "In our tests on eleven compounds of Cr to Ni, VASP's U, which acts on other orbitals than our DFT code's, gave the d states 1 to 9 points more of the valence edge, in one made the lowest empty state another band's, and moved the d states' centre up by up to 0.4 eV and the anion's p down by up to 0.6 in the five where those were compared, while another choice of orbitals often changes a share by 10 to 60% of itself."}, "notes": ["Our DFT code projects the states on free atoms' orbitals, made orthogonal by Löwdin's method, and our own script averages over energy, so counts and shares are approximate.", "A shell's centre is the mean energy of the middle 80% of its filled states, over all its element's atoms, and its marks are the means around their 10% and 90% points. Its count includes its share of the bonds, so a formally empty shell has one too.", "Energies are from the valence-band top, and states are counted down to −17 eV. A shell may have gaps between its marks, so its centre is a mean and needn't be a level. Weight in a distant band can pull a mark far out, and the centre too.", "The U lowers the filled states of the shell that it acts on and raises the empty ones, so these figures depend on its size.", "The shares of the highest filled and the lowest empty state are means over any states that are degenerate with them. Those within 0.3 eV can differ, since a flatter band nearby can outweigh that state.", "The rest of the states lies in shells that aren't named, such as most elements' outer s, or in no orbital, as between the atoms. Most metals' empty p shells aren't projected on, so their neighbours' counts and shares take in part of that weight.", "The remaining notes are on the crystal's structure and ground state.", "In our tests on five chlorides and bromides, the gap in r²SCAN with a U was up to 1.5 eV too narrow.", "r²SCAN+U+rVV10 can choose the wrong magnetic order, or give one to a crystal that really has none."], "caution": "The crystal's structure or ground state is in some doubt; see the notes after the results.", "values": {"filled_shells": {"V 3d": {"electrons_per_atom": 3.4, "centre_eV": -1.94, "lower_mark_eV": -5.0, "upper_mark_eV": -0.2}, "Cl 3p": {"electrons_per_atom": 5.5, "centre_eV": -2.52, "lower_mark_eV": -4.0, "upper_mark_eV": -1.2}}, "shares_within_0.3_eV_of_the_valence_band_top_percent": {"V 3d": 63, "Cl 3p": 36, "the rest": 1}, "shares_within_0.3_eV_of_the_conduction_band_bottom_percent": {"V 3d": 83, "Cl 3p": 15, "the rest": 1}, "shares_of_the_highest_filled_state_percent": {"V 3d": 54, "Cl 3p": 45, "the rest": 1}, "shares_of_the_lowest_empty_state_percent": {"V 3d": 83, "Cl 3p": 15, "the rest": 2}, "other_spins_edge_below_the_valence_band_top_eV": 0.81, "other_spins_edge_above_the_conduction_band_bottom_eV": 1.2, "top_and_bottom_have_opposite_spins": false}, "structure": {"cell": {"a": 7.083, "b": 15.053, "c": 6.222, "beta": 120.71}, "sites": [["Na", "4e", 0, 0.1995, 0.25], ["V", "4e", 0, 0.9385, 0.25], ["Cl", "8f", 0.2182, 0.0531, 0.2075], ["Cl", "8f", 0.2359, 0.1685, 0.7491]], "relaxed_in": "r²SCAN+U+rVV10 (U = 1 eV on V)", "starting_structure": "a calculated one from the Alexandria database"}, "ground_state": {"method": "r²SCAN+U+rVV10", "program": "our DFT code", "energy_above_hull_meV_per_atom": 32, "magnetic_order": "ferromagnetic", "kind_of_order_is_decided_in_this_method": false}, "notes_on_the_results": {"notes": ["The remaining notes are on the crystal's structure and ground state.", "The magnetic order is undecided, since the lowest states are too close to rank with confidence.", "The gap depends on the order: in r²SCAN+U+rVV10 and on the same k-points, another state, with opposed spins and no net moment, has a gap that is 0.14 eV wider.", "The electrons with a U may settle in several states, and this is the lowest that a search found in this cell."]}, "run_times": {"this_property": ["Our DFT code, r²SCAN+U+rVV10 single point with density of states (12 atoms, 5×5×5 k-mesh, 11×11×11 k-mesh for the density of states, spin-polarised): 2.3 min on 16 vCPUs (Intel Xeon)."]}}